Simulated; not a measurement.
{"formula": "Zn(OH)F", "space_group": "Pnma", "property": "relaxed structure and formation energy", "method": {"name": "r²SCAN", "program": "dft", "known_error": "On oxides and halides in our tests, it missed measured formation enthalpies by 0.07 eV per atom and volumes by 1% on average. Its competing phases and elements may have used any of our builds. Put on one zero, their energies agreed within 0.13 meV per atom in nine of ten, but about one magnetic run in fifty ended in another state."}, "notes": ["The hull is built from a list of measured and predicted phases of these elements, in the same method. Most of those were relaxed by a learned potential and then loosely by DFT, which in a few left the potential's cell as it was.", "The formation energy leaves out zero-point energy, which matters with so much hydrogen.", "The formation energy is relative to hcp Zn, O₂ molecules, H₂ molecules and F₂ molecules.", "A real form can lie above another if it is made at high pressure or temperature. DFT can also misrank two forms, as r²SCAN puts rutile above anatase, and hcp Co above bcc.", "The gap in r²SCAN is typically 20 to 30% too narrow, by our tests."], "values": {"formation_energy_eV_per_atom": -1.79, "energy_above_hull_meV_per_atom": 25, "cohesive_energy_eV_per_atom": 3.67, "band_gap_eV": 3.4, "gap_is_direct": true, "least_direct_gap_eV": 3.4, "density_g_per_cm3": 4.51, "volume_Å3_per_atom": 9.33, "magnetic_order": "none", "dimensions_of_bonding": 3, "is_polar": false, "nearest_neighbours_Å": {"O–H": 0.97, "H–F": 1.89, "Zn–O": 2.03}, "neighbours": {"Zn": "3 O (2 at 2.03 and 1 at 2.09 Å) and 3 F (1 at 2.08 and 2 at 2.12 Å) [ZnO₃F₃ octahedron, angles 82 to 101°]", "O": "1 H at 0.97 Å and 3 Zn (2 at 2.03 and 1 at 2.09 Å)", "H": "1 O at 0.97 Å, facing 1 F at 1.89 Å (O–H···F 154°)", "F": "1 H at 1.89 Å (bonded to another atom) and 3 Zn (1 at 2.08 and 2 at 2.12 Å)"}, "shortest_distances_of_other_pairs_Å": {"Zn–Zn": 3.08}, "lowest_mixture_of_other_formulas": [{"formula": "Zn3(OH)2F4", "space_group": "P2_1/c", "share_of_atoms": 0.688, "formation_energy_eV_per_atom": -2.022, "structure_is_by_analogy": true}, {"formula": "Zn(OH)2", "space_group": "P2_12_12_1", "share_of_atoms": 0.312, "formation_energy_eV_per_atom": -1.282, "structure_is_from": "the Materials Project"}], "energy_above_that_mixture_meV_per_atom": 1}, "measured": ["Measured at an unlisted temperature: a = 10.228 Å, b = 3.112 Å and c = 4.716 Å (Crichton et al., Mineralogical Magazine, 2012; COD 9014902). The relaxed volume is 0.5% smaller. In the measured cell, the relaxed fractional coordinates put every atom but H within 0.13 Å of its measured place, and every H within 0.19 Å. A measured place of H is often rough, above all where it was found with X-rays, which hardly see H and put it too near the atom that it is bonded to. One Zn atom's 3 nearest O in the measured crystal lie at a mean of 2.13 Å, and in the relaxed one the same atoms lie at a mean of 2.05 Å. One Zn atom's 3 nearest F in the measured crystal lie at a mean of 2.04 Å, and in the relaxed one the same atoms lie at a mean of 2.11 Å. Either the calculation or the measurement may be at fault, since published coordinates are often much less sure than the cell.", "Measured on Zn(OH)F (Pna21): optical gap 3.25 eV (298 K, indirect transition assumed, UV-Vis Tauc plot).", "Measured: volume 9.38 Å³/atom (diffraction)."], "structure": {"cell": {"a": 10.312, "b": 3.127, "c": 4.63}, "sites": [["Zn", "4c", 0.1286, 0.25, 0.0153], ["O", "4c", 0.4462, 0.25, 0.29], ["H", "4c", 0.4213, 0.25, 0.0884], ["F", "4c", 0.3007, 0.25, 0.7811]], "relaxed_in": "r²SCAN", "before_relaxation": {"source": "a measured one from the Crystallography Open Database", "space_group": "Pnma", "cell": {"a": 10.228, "b": 3.112, "c": 4.716}, "sites": [["Zn", "4c", 0.1382, 0.25, 0.0313], ["O", "4c", 0.449, 0.25, 0.287], ["H", "4c", 0.4394, 0.25, 0.0971], ["F", "4c", 0.296, 0.25, 0.774]]}}, "notes_on_the_results": {"notes": ["DFT reaches this structure both by itself and after a learned potential has taken the relaxation's first steps. No distortion of lower symmetry was looked for, except any that an order of spins or orbitals brings, so the crystal may be unstable against one.", "Through its 3 O and 3 F, Zn shares edges with 4 Zn, and corners with 4 Zn (Zn–F–Zn 127°).", "The crystal lies 25 meV per atom above another structure of this formula, one built by analogy with a form of CdOHF, in space group P2_12_12_1. That structure has a formation energy of −1.815 eV per atom and 8.9 Å³ per atom, and is listed with 16 atoms in its primitive cell. On its own mesh of k-points, that structure's gap is 3.6 eV in r²SCAN.", "The relaxed crystal is itself among the listed phases, and the Materials Project or the COD lists a sample in its space group.", "No moments survive from a start with parallel spins.", "The band gap is direct, at Γ."]}, "run_times": {"relaxation_and_ground_state": ["r²SCAN single point, 3 runs (16 atoms): from 14 s (64 k-points, spin-polarised) to 15 s (240 k-points) on 4 vCPUs (AMD EPYC), summing to 44 s.", "r²SCAN relaxation, 2 runs (16 atoms): 19 s (48 k-points, 8 steps) and 20 s (64 k-points, 7 steps) on 4 vCPUs (AMD EPYC).", "r²SCAN single point with band energies (16 atoms, 64 k-points, bands at 98 k-points): 5 s on 16 vCPUs (AMD EPYC).", "r²SCAN single point with band energies (16 atoms, 64 k-points, bands at 4 k-points): 8 s on 4 vCPUs (AMD EPYC).", "Together these used 7.4 vCPU-minutes."]}}